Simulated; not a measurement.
{"formula": "CaAgSn2Te4", "space_group": "P2/m", "property": "Mössbauer parameters", "of": {"nucleus": "119Sn"}, "method": {"name": "r²SCAN+rVV10", "program": "dft", "known_error": "In our tests its isomer shifts missed 27 measured ones by 0.12 mm/s on average, and its splittings were typically a quarter off, and too large for tin(II)."}, "notes": ["The parameters are for atoms at rest. Velocities are for the γ ray of 23.87 keV. The splitting has the sign of eQVzz, for the excited level's tabulated quadrupole moment Q of −132 mb (Stone, IAEA, INDC(NDS)-0833, 2021). A site's number counts its element's sites in the structure's order.", "The isomer shift is against CaSnO₃ or SnO₂, from the density at the nucleus by a straight line that is fitted to the measured shifts of 27 sites. How well it ranks similar crystals hasn't been tested.", "Spin–orbit coupling is left out, which can move the gradients at and beside Sn and Te. In our tests it moved some heavy elements' by next to nothing, and Bi's in Bi₂Se₃ by over half."], "structure": {"cell": {"a": 7.542, "b": 4.354, "c": 7.708, "beta": 109.47}, "sites": [["Ag", "1a", 0, 0, 0], ["Ca", "1e", 0.5, 0.5, 0], ["Sn", "1f", 0, 0.5, 0.5], ["Sn", "1g", 0.5, 0, 0.5], ["Te", "2m", 0.2477, 0, 0.7518], ["Te", "2n", 0.2416, 0.5, 0.2438]], "relaxed_in": "r²SCAN+rVV10", "starting_structure": "a calculated one from the Alexandria database"}, "values": {"sites": {"Sn1": {"isomer_shift_mm_per_s": 3.57, "quadrupole_splitting_mm_per_s": -0.13, "Vzz_1e21_V_per_m2": 1.56, "asymmetry": 0.27, "Vzz_axis": "at 45° to its shortest bond (to Te)"}, "Sn2": {"isomer_shift_mm_per_s": 3.02, "quadrupole_splitting_mm_per_s": -0.16, "Vzz_1e21_V_per_m2": 1.95, "asymmetry": 0.31, "Vzz_axis": "at 39° to its shortest bond (to Te)"}}, "mean_isomer_shift_mm_per_s": 3.29}, "ground_state": {"method": "r²SCAN+rVV10", "program": "dft", "energy_above_hull_meV_per_atom": 66, "magnetic_order": "none"}, "notes_on_the_results": {"notes": ["At Sn2, a coarser mesh of k-points changes the quadrupole splitting by 0.01 mm/s.", "By Löwdin's projections, Sn1's valence shell holds 1.86 s and 1.89 p electrons, of which the p orbital along the axis of Vzz holds 0.62 electrons, and the two across it 0.63 each on average; Sn2's valence shell holds 1.77 s and 2.03 p electrons, of which the p orbital along the axis of Vzz holds 0.66 electrons, and the two across it 0.68 each on average. These counts move charge from anions to cations, so they compare only between sites with like neighbours, and to about 0.03 electron. In our tests an imbalance of under 0.2 electron followed the gradient poorly. In a few test crystals an s electron was worth about +3.6 mm/s of shift, and a p electron −0.4."]}, "run_times": {"this_property": ["r²SCAN+rVV10 single point with electric field gradients, 2 runs (8 atoms): 18 s (840 k-points) and 37 s (1,760 k-points) on 16 vCPUs (AMD EPYC).", "r²SCAN+rVV10 single point (8 atoms, 384 k-points): 19 s on 16 vCPUs (AMD EPYC).", "Together these used 20 vCPU-minutes."]}}